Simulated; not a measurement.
{"formula": "YUSe4", "space_group": "C2/m", "property": "one free layer's structure and bands, and the energy to peel it off the crystal", "method": {"name": "r²SCAN+rVV10, with HSE06 for the gap that is marked so", "program": "dft", "known_error": "Layers with moments or a Hubbard U are all but untested against measurement, and in our tests of r²SCAN+rVV10 on others its exfoliation energies lay within the wide scatter of measurements for three crystals and 35% under the one measurement for a fourth, the gaps of 11 monolayers were on average a fifth narrower than tunnelling spectra give on a substrate (which itself narrows them), and the ionisation energies of three dichalcogenides were within 0.15 eV of the usual values on a substrate, so that with the narrow gaps their affinities came out 0.4 to 0.6 eV too large, while wide-gap BN's ionisation energy was 1.5 eV too small. Those tests were all without HSE06."}, "notes": ["The gap is called direct or indirect in the zone of the layer's magnetic cell.", "X lies along the layer's a, and Y along its b.", "The f electrons may fill other orbitals in each run in HSE06 or with spin–orbit coupling, which isn't checked, so those gaps are less sure.", "The layer's other figures leave out spin–orbit coupling.", "The free layer keeps the order of spins that it has within the crystal, and no other was tried.", "The shortest contact between the crystal's layers is Se–Se.", "The layer was relaxed with about 14 Å of vacuum between its images, keeping its symmetry, and wasn't tested for distortions or unstable vibrations. Its cell is converged to about 0.3% by its stress, with any steps made between relaxations in fixed cells.", "The space group and the ground state are the bulk crystal's, as are the sizes of the errors in the later notes, though their warnings about the method hold for the layer too.", "The remaining notes are on the crystal's structure and ground state.", "A partly filled 5f shell has several states in r²SCAN, and a calculation can end in one that is up to 0.1 eV per atom above the lowest, with another gap and another ranking of the magnetic orders.", "The ground state's moments on uranium are the spins alone, without the orbital moments that spin–orbit coupling brings. The real moments on uranium, and their order, may be quite different, or they may vanish.", "r²SCAN puts the filled 5f levels of uranium too high and the empty ones too low, so the real gap may be much wider than r²SCAN's.", "r²SCAN+rVV10 can choose the wrong magnetic order, or give one to a crystal that really has none."], "caution": "Some of these results are doubtful; see the notes after them.", "values": {"exfoliation_energy_meV_per_Å2": 15.1, "exfoliation_energy_meV_per_atom": 74, "exfoliation_energy_from_a_better_stacking_meV_per_Å2": 15.5, "layer_band_gap_eV": 1.03, "layer_gap_is_direct": null, "layer_least_direct_gap_eV": 1.12, "layer_least_direct_gap_at": "X", "layer_band_gap_hse06_eV": 1.79, "layer_band_gap_with_spin_orbit_eV": 0.94, "layer_ionisation_energy_eV": 6.46, "layer_electron_affinity_eV": 5.43, "layer_magnetic_order": "antiferromagnetic", "layer_thickness_between_outermost_nuclei_Å": 3.04, "layer_strain_when_freed_percent": {"least": -0.3, "greatest": -0.2}, "layer_spacing_in_the_crystal_Å": 6.13, "shortest_contact_between_layers_Å": 3.87}, "structure": {"free_layer": {"layer_group_in_its_standard_setting": "p2/m11", "cell": {"a": 7.032, "b": 8.28, "gamma": 90.0}, "columns": ["element", "x", "y", "height_Å", "moment_within_its_sphere_μB"], "atoms": [["Y", 0.0, 0.0, 0.0, 0.0], ["Y", 0.0, 0.5, 0.0, 0.0], ["U", 0.5, 0.25, 0.0, 1.34], ["U", 0.5, 0.75, 0.0, -1.34], ["Se", 0.346, 0.0, -1.518, 0.0], ["Se", 0.346, 0.5, -1.518, 0.0], ["Se", 0.8204, 0.25, -1.508, -0.06], ["Se", 0.8204, 0.75, -1.508, 0.06], ["Se", 0.1796, 0.25, 1.508, -0.06], ["Se", 0.1796, 0.75, 1.508, 0.06], ["Se", 0.654, 0.0, 1.518, 0.0], ["Se", 0.654, 0.5, 1.518, 0.0]], "relaxed_in": "r²SCAN+rVV10"}, "bulk_crystal": {"cell": {"a": 12.502, "b": 4.151, "c": 7.048, "beta": 101.18}, "sites": [["Y", "2a", 0, 0, 0], ["U", "2d", 0, 0.5, 0.5], ["Se", "4i", 0.1227, 0, 0.388], ["Se", "4i", 0.3772, 0, 0.1369]], "relaxed_in": "r²SCAN+rVV10", "starting_structure": "a calculated one from the Alexandria database"}}, "ground_state": {"method": "r²SCAN+rVV10", "program": "dft", "energy_above_hull_meV_per_atom": 61, "magnetic_order": "antiferromagnetic"}, "notes_on_the_results": {"notes": ["By an estimate from runs of rigid layers, the crystal would gain 0.4 meV/Å² by sliding its layers to another stacking.", "The layer's gap comes out indirect, with its valence top at X and its conduction bottom at S, but by under 0.1 eV, too little for the method to settle.", "In HSE06, by the DFT code, at the same positions and without spin–orbit coupling, the layer's gap is 1.79 eV. The crystal's gap in HSE06 is 1.72 eV.", "In the DFT code's r²SCAN+rVV10, the layer's gap is 0.94 eV with spin–orbit coupling and 1.03 eV without. The run with the coupling was started with the spins along the layer's normal.", "The cell given is the layer's magnetic one, with 2 times the area of its chemical cell.", "The layer keeps about the crystal's gap, which suggests that its f electrons fill the same orbitals. If they don't, the exfoliation energy may be far off."]}, "run_times": {"this_property": ["r²SCAN+rVV10 single point, 10 runs (12 atoms, spin-polarised): from 22 s (20 k-points, cell with vacuum) to 39 s (120 k-points) on 16 vCPUs (AMD EPYC), summing to 5.5 min.", "r²SCAN+rVV10 single point (12 atoms, 12 k-points, spin-polarised, cell with vacuum): 48 s on 4 vCPUs (AMD EPYC).", "r²SCAN+rVV10 relaxation in a fixed cell, 4 runs (12 atoms, 20 k-points, spin-polarised, cell with vacuum): from 22 s (4 steps) to 33 s (5 steps) on 16 vCPUs (AMD EPYC), summing to 1.8 min.", "r²SCAN+rVV10 single point with band energies, 7 runs (12 atoms, spin-polarised, cell with vacuum): from 17 s (8 k-points, bands at 11 k-points) to 51 s (12 k-points, bands at 57 k-points) on 16 vCPUs (AMD EPYC), summing to 4.1 min.", "HSE06 single point, 2 runs (12 atoms, 8 k-points, spin-polarised, cell with vacuum): 7.0 to 7.4 min each on 32 vCPUs.", "PBEsol+U single point, 4 runs (12 atoms, spin-polarised): from 15 s (12 k-points) to 37 s (4 k-points, cell with vacuum) on 4 vCPUs (AMD EPYC), summing to 94 s.", "PBEsol+U search for the lowest filling of the orbitals, 2 runs (12 atoms, spin-polarised, light settings): 24 s (12 k-points) and 34 s (4 k-points, cell with vacuum) on 4 vCPUs (AMD EPYC).", "HSE06 single point with band energies, 2 runs (12 atoms, 24 k-points, bands at 4 k-points, spin-polarised): 12 min each on 16 vCPUs (AMD EPYC).", "r²SCAN+rVV10+SOC single point with band energies (12 atoms, 8 k-points, bands at 11 k-points, cell with vacuum): 42 s on 16 vCPUs (AMD EPYC).", "Together these used 18 vCPU-hours."]}}